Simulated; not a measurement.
{"formula": "Sr3Pd20Ge6", "space_group": "Fm-3m", "property": "relaxed structure and formation energy", "method": {"name": "r²SCAN", "program": "dft", "known_error": "On alloys and other crystals with few anions or none in our tests, it missed measured formation enthalpies by 0.05 eV per atom and volumes by 1.5% on average. Its competing phases and elements may have used any of our builds. Put on one zero, their energies agreed within 0.13 meV per atom in nine of ten, but about one magnetic run in fifty ended in another state."}, "notes": ["A learned potential took the relaxation's first steps, and DFT finished it. No distortion of lower symmetry was looked for, except any that an order of spins or orbitals brings, so the crystal may be unstable against one.", "The hull is built from a list of measured and predicted phases of these elements, in the same method. Most of those were relaxed by a learned potential and then loosely by DFT, which in a few left the potential's cell as it was.", "In our tests the cohesive energies of 22 transition metals missed by 0.4 eV per atom on average, and a compound carries its elements' errors in proportion.", "The states at the Fermi level are averaged over about 0.1 eV.", "A label such as Sr1 counts that element's sites, in the structure's order.", "The formation energy is relative to fcc Sr (ferromagnetic in r²SCAN, unlike the real metal; the moments lower that metal by about 8 meV per Sr atom), fcc Pd (ferromagnetic in r²SCAN, unlike the real metal; the moments lower that metal by about 10 meV per Pd atom) and diamond Ge.", "Our list of phases has no other structure of this formula, so none was compared."], "structure": {"cell": {"a": 12.544}, "sites": [["Sr", "4a", 0, 0, 0], ["Sr", "8c", 0.25, 0.25, 0.25], ["Pd", "32f", 0.3858, 0.3858, 0.3858], ["Pd", "48h", 0, 0.1745, 0.1745], ["Ge", "24e", 0.2674, 0, 0]], "relaxed_in": "r²SCAN", "before_relaxation": {"source": "a guess, made by putting other elements into another crystal's structure, and relaxing or resizing it with learned potentials", "space_group": "Fm-3m", "cell": {"a": 12.569}, "sites": [["Sr", "4a", 0, 0, 0], ["Sr", "8c", 0.25, 0.25, 0.25], ["Pd", "32f", 0.3855, 0.3855, 0.3855], ["Pd", "48h", 0, 0.1741, 0.1741], ["Ge", "24e", 0.2679, 0, 0]]}}, "values": {"formation_energy_eV_per_atom": -0.57, "energy_above_hull_meV_per_atom": 0, "cohesive_energy_eV_per_atom": 4.39, "band_gap_eV": 0.0, "states_at_fermi_level_per_eV_per_atom": 0.36, "unenhanced_sommerfeld_coefficient_mJ_per_K2_per_mol_of_atoms": 0.84, "density_g_per_cm3": 9.51, "volume_Å3_per_atom": 17.02, "magnetic_order": "none", "dimensions_of_bonding": 3, "is_polar": false, "nearest_neighbours_Å": {"Pd–Ge": 2.48, "Sr–Pd": 2.95}, "neighbours": {"Sr1": "12 Pd at 3.10 Å and 6 Ge at 3.35 Å", "Sr2": "16 Pd (4 at 2.95 and 12 at 3.41 Å)", "Pd1": "3 Ge at 2.51 Å, 9 Pd (3 at 2.86 and 6 at 3.11 Å) and 1 Sr at 2.95 Å", "Pd2": "2 Ge at 2.48 Å, 9 Pd (1 at 2.68, 4 at 3.10 and 4 at 3.11 Å) and 3 Sr (1 at 3.10 and 2 at 3.41 Å)", "Ge": "8 Pd (4 at 2.48 and 4 at 2.51 Å) and 1 Sr at 3.35 Å"}, "lowest_mixture_of_other_formulas": [{"formula": "Pd3Ge", "space_group": "Pnma", "share_of_atoms": 0.506, "formation_energy_eV_per_atom": -0.439, "structure_is_by_analogy": true}, {"formula": "SrPd3Ge", "space_group": "I4_1md", "share_of_atoms": 0.287, "formation_energy_eV_per_atom": -0.696, "structure_is_by_analogy": true}, {"formula": "Sr2Pd6Ge", "space_group": "Fm-3m", "share_of_atoms": 0.207, "formation_energy_eV_per_atom": -0.634, "structure_is_by_analogy": true}], "energy_above_that_mixture_meV_per_atom": -17}, "notes_on_the_results": {"notes": ["The relaxed crystal is itself among the listed phases, one built by analogy with a form of Sr₃Pd₂₀Si₆.", "No lower state came from starting with parallel spins."]}, "run_times": {"relaxation_and_ground_state": ["The learned potential PET-MAD, first guess at the structure, which DFT may not use (29 atoms): 11 s on 4 vCPUs (AMD EPYC).", "r²SCAN single point, 4 runs (29 atoms): from 22 s (3×3×3 k-mesh, spin-polarised) to 60 s (4×4×4 k-mesh, spin-polarised, light settings) on 4 vCPUs (Intel Xeon), summing to 2.7 min.", "r²SCAN single point (29 atoms, 6×6×6 k-mesh): 19 s on 16 vCPUs (Intel Xeon).", "r²SCAN relaxation (29 atoms, 5×5×5 k-mesh, 5 steps): 15 s on 16 vCPUs (AMD EPYC).", "r²SCAN single point with band energies (29 atoms, 5×5×5 k-mesh, bands at 32 k-points): 22 s on 16 vCPUs (Intel Xeon).", "Together these used 27 vCPU-minutes."]}}